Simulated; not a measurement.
{"formula": "Cs2B12H12", "space_group": "Fm-3", "property": "lattice thermal conductivity", "of": {"temperature_K": 600}, "method": {"name": "the phonons' Boltzmann equation with three-phonon, four-phonon and isotope scattering, and wave-like tunnelling between branches, on forces from r²SCAN", "program": "The DFT code, phono3py 4.13 and FourPhonon 1.3, with our own scripts for the force constants", "known_error": "In our tests near 300 K, some in PBEsol, crystals that were too anharmonic for this method or had imaginary modes came out at 0.3 to 4 times the measured value."}, "notes": ["Wavevectors q are in the reciprocal axes of the conventional cell.", "The remaining notes are on the crystal's structure and ground state.", "The gap in r²SCAN is typically 20 to 30% too narrow, by our tests."], "caution": "Some of these results are doubtful; see the notes after them.", "structure": {"cell": {"a": 11.272}, "sites": [["Cs", "8c", 0.25, 0.25, 0.25], ["B", "48h", 0, 0.0787, 0.1275], ["H", "48h", 0, 0.1338, 0.2184]], "relaxed_in": "r²SCAN", "starting_structure": "a measured one from the Crystallography Open Database"}, "values": {"conductivity_W_per_m_K": null}, "ground_state": {"method": "r²SCAN", "program": "dft", "energy_above_hull_meV_per_atom": 0, "magnetic_order": "none"}, "notes_on_the_results": {"notes": ["The conductivity isn't settled, since the calculation gives its phonons a mean width of 12.4% of their frequencies, which is too wide for the method, whose limit is 8%. That width may be the method's error, since the crystal has stiff bonds, with phonons up to 2585 cm⁻¹, and where such bonds swing, as in a molecular ion, this method can overstate four-phonon scattering. Without four-phonon scattering, whose calculated rates are unsure once they are so high, the mean width would be 2.0%. The fitted force constants give no imaginary phonon.", "The solution itself came to 1.53 W/(m K), as a mean over directions. That and the figures below may be far off, and count as no values. In our tests, crystals that were too anharmonic mostly came out at 0.4 to 0.9 times their measured conductivities, but CuI at 4 times. The force constants were fitted to the forces in 46 randomly displaced supercells, with Born charges found by perturbation theory with r²SCAN.", "The heat capacity is 2.02 MJ/(m³ K). In displacements as large as classical thermal motion's, the cubic forces are 22% of the harmonic ones. The strongest bonds set that figure, which says little of a loosely held atom. Over all the modes, most of which carry little heat, the phonons' widths are on average 12.4% of their frequencies, and would be 2.0% without four-phonon scattering. Four-phonon collisions make 10% of the scattering of those that carry the heat.", "Half of the heat is carried by phonons below 23 cm⁻¹, and nine tenths below 47, in a spectrum that reaches 2585 and whose widest gap runs from 1089 to 2539. Half is carried by free paths of over 24 nm, in modes that hold 0.50% of the heat capacity. Half is carried by phonons that are faster than 1.7 km/s, and half by those that live longer than 12 ps. These medians follow whichever modes still carry the heat, so more scattering can raise them.", "By frequency, 25% of the heat is carried below 20 cm⁻¹, and from there, in steps of 10 cm⁻¹, the shares are 40, 8, 19 and 7%, with 2% above 60. By branch, counted from the lowest at each wavevector, the first 6 carry 31, 26, 37, 1, 2 and 3%, and the other 72 together 1%.", "These are the 8 modes with the largest shares of the heat on this mesh of 343 wavevectors, each with its number of equivalent wavevectors, its frequency, speed and lifetime, and their joint share: branch 3 at q = (1/7, 1/7, 1/7), ×8, 23 cm⁻¹, 3.1 km/s, 15 ps, 11.0%; branch 3 at q = (3/7, 1/7, 1/7), ×24, 41 cm⁻¹, 2.6 km/s, 9.3 ps, 10.2%; branch 1 at q = (3/7, 1/7, 1/7), ×24, 23 cm⁻¹, 1.8 km/s, 12 ps, 6.5%; branch 1 at q = (1/7, 1/7, 1/7), ×8, 11 cm⁻¹, 1.5 km/s, 35 ps, 6.3%; branch 2 at q = (1/7, 1/7, 1/7), ×8, 11 cm⁻¹, 1.5 km/s, 35 ps, 6.3%; branch 3 at q = (2/7, 0, 0), ×6, 25 cm⁻¹, 2.9 km/s, 14 ps, 6.3%; branch 2 at q = (3/7, 1/7, 1/7), ×24, 24 cm⁻¹, 1.8 km/s, 11 ps, 5.6%; branch 1 at q = (2/7, 2/7, 0), ×12, 17 cm⁻¹, 1.5 km/s, 27 ps, 5.2%. The modes nearest Γ also stand for the longer waves that the mesh misses, so their shares, and those of the lowest frequencies, depend on the mesh.", "It would be 6% higher without four-phonon scattering, the same with one isotope of each element, and 1% lower by relaxation times, which treat every collision as resisting the flow. Tunnelling between modes gives 59% of it, or 0.90 W/(m K), which is left out of the shares of the heat above. Our own correction for the longest sound waves, which phono3py's mesh samples poorly, gives 8% of the conductivity. In grains of 100 nm, whose walls scatter every phonon, it is 1.38 W/(m K), or 90% as much. Of the heat in those grains, tunnelling aside, half is carried below 24 cm⁻¹ and nine tenths below 51, and the lowest three branches carry 92%. Tunnelling isn't calculated again for the mean values without four-phonon scattering, with one isotope of each element and in grains, but is held at 0.90 W/(m K).", "By the fitted force constants, the lowest optical mode at Γ is 57 cm⁻¹, with 100% of its kinetic energy on Cs; and the lowest mode of the waves that double the cell, at L, is 32 cm⁻¹, moving the atoms mostly across the wavevector, with 70% of its kinetic energy on Cs and 28% on B. Under 40 cm⁻¹ the fit can be off by tens of cm⁻¹, and can hide a weak instability.", "At 600 K its phonons are strongly damped. Heat then also shifts their frequencies, which is left out, and can change the value by a third or more. The widths and the four-phonon share may be too high, and the conductivity too low, since the crystal has stiff bonds, with phonons up to 2585 cm⁻¹, and where such bonds swing, as in a molecular ion, this method can overstate four-phonon scattering. Hydrogen's zero-point motion is large, and its effect on the force constants is left out. In our test, r²SCAN gave LiH 1.5 times its measured conductivity, and NaH 3 times a pressed pellet's.", "A separate calculation of its harmonic spectrum, by frozen waves, found no imaginary mode at its own wavevectors."]}, "run_times": {"this_property": ["Drawing of randomly displaced supercells: 2 s on 4 vCPUs (AMD EPYC).", "r²SCAN single point, 50 runs: from 6 s (78 atoms, 4 k-points) to 31 s (104 atoms, 2×2×2 k-mesh) on 16 vCPUs, summing to 11 min.", "r²SCAN DFPT permittivity and Born charges with their ground state (26 atoms, 3×3×3 k-mesh, further k-points of its own for the field's response): 10 s on 16 vCPUs (AMD EPYC).", "phono3py and FourPhonon, phonon Boltzmann transport with three-phonon scattering and randomly sampled four-phonon processes, after a fit of force constants to given forces (26 atoms, 343 three-phonon q-points): 2.9 min on 16 vCPUs (AMD EPYC).", "Together these used 3.7 vCPU-hours."]}}